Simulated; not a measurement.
{"formula": "C18H15F3O2S2", "space_group": "P-1", "property": "electric field gradients and quadrupole couplings", "method": {"name": "r²SCAN+rVV10", "program": "dft", "known_error": "In our tests on 74 crystals, 83 quadrupole couplings of various elements lay typically 10% from the measured ones, and within 25% four times in five, though small ones can be far off."}, "notes": ["The gradients are for atoms at rest. Vzz is the tensor's principal value of largest size. A coupling is the size of eQVzz/h, for the isotope's tabulated quadrupole moment Q (Stone, IAEA, INDC(NDS)-0833, 2021). A site's number counts its element's sites in the structure's order.", "Our tests had no ²H. Where water or a CH₃, NH₃ or NH₄ group turns, a measured coupling is an average, and can be far smaller.", "The remaining notes are on the crystal's structure and ground state.", "In a crystal of molecules, the gap in r²SCAN+rVV10 was typically 35 to 45% narrower than by G₀W₀ in our tests."], "caution": "Some of these results are doubtful; see the notes after them.", "values": {"sites": {"C1": {"Vzz_1e21_V_per_m2": -4.14, "asymmetry": 0.03}, "C2": {"Vzz_1e21_V_per_m2": 3.24, "asymmetry": 0.18}, "C3": {"Vzz_1e21_V_per_m2": -1.56, "asymmetry": 0.28}, "C4": {"Vzz_1e21_V_per_m2": 2.78, "asymmetry": 0.15}, "C5": {"Vzz_1e21_V_per_m2": 3.25, "asymmetry": 0.16}, "C6": {"Vzz_1e21_V_per_m2": 2.43, "asymmetry": 0.19}, "C7": {"Vzz_1e21_V_per_m2": 3.03, "asymmetry": 0.11}, "C8": {"Vzz_1e21_V_per_m2": 2.72, "asymmetry": 0.12}, "C9": {"Vzz_1e21_V_per_m2": 2.3, "asymmetry": 0.5}, "C10": {"Vzz_1e21_V_per_m2": 3.12, "asymmetry": 0.58}, "C11": {"Vzz_1e21_V_per_m2": 0.53, "asymmetry": 0.95}, "C12": {"Vzz_1e21_V_per_m2": -3.57, "asymmetry": 0.62}, "C13": {"Vzz_1e21_V_per_m2": 2.03, "asymmetry": 0.78}, "C14": {"Vzz_1e21_V_per_m2": 3.41, "asymmetry": 0.08}, "C15": {"Vzz_1e21_V_per_m2": -2.7, "asymmetry": 0.65}, "C16": {"Vzz_1e21_V_per_m2": 3.08, "asymmetry": 0.19}, "C17": {"Vzz_1e21_V_per_m2": 2.36, "asymmetry": 0.26}, "C18": {"Vzz_1e21_V_per_m2": 2.99, "asymmetry": 0.07}, "H1": {"Vzz_1e21_V_per_m2": 2.83, "asymmetry": 0.06, "isotope": "2H", "quadrupole_coupling_size_MHz": 0.196, "highest_NQR_line_MHz": 0.15}, "H2": {"Vzz_1e21_V_per_m2": 2.78, "asymmetry": 0.04, "isotope": "2H", "quadrupole_coupling_size_MHz": 0.192, "highest_NQR_line_MHz": 0.146}, "H3": {"Vzz_1e21_V_per_m2": 2.8, "asymmetry": 0.04, "isotope": "2H", "quadrupole_coupling_size_MHz": 0.193, "highest_NQR_line_MHz": 0.147}, "H4": {"Vzz_1e21_V_per_m2": 2.83, "asymmetry": 0.05, "isotope": "2H", "quadrupole_coupling_size_MHz": 0.195, "highest_NQR_line_MHz": 0.149}, "H5": {"Vzz_1e21_V_per_m2": 2.9, "asymmetry": 0.05, "isotope": "2H", "quadrupole_coupling_size_MHz": 0.201, "highest_NQR_line_MHz": 0.153}, "H6": {"Vzz_1e21_V_per_m2": 2.9, "asymmetry": 0.06, "isotope": "2H", "quadrupole_coupling_size_MHz": 0.2, "highest_NQR_line_MHz": 0.153}, "H7": {"Vzz_1e21_V_per_m2": 2.75, "asymmetry": 0.03, "isotope": "2H", "quadrupole_coupling_size_MHz": 0.19, "highest_NQR_line_MHz": 0.144}, "H8": {"Vzz_1e21_V_per_m2": 2.82, "asymmetry": 0.08, "isotope": "2H", "quadrupole_coupling_size_MHz": 0.195, "highest_NQR_line_MHz": 0.15}, "H9": {"Vzz_1e21_V_per_m2": 2.76, "asymmetry": 0.03, "isotope": "2H", "quadrupole_coupling_size_MHz": 0.191, "highest_NQR_line_MHz": 0.144}, "H10": {"Vzz_1e21_V_per_m2": 2.29, "asymmetry": 0.22, "isotope": "2H", "quadrupole_coupling_size_MHz": 0.158, "highest_NQR_line_MHz": 0.128}, "H11": {"Vzz_1e21_V_per_m2": 2.84, "asymmetry": 0.03, "isotope": "2H", "quadrupole_coupling_size_MHz": 0.196, "highest_NQR_line_MHz": 0.149}, "H12": {"Vzz_1e21_V_per_m2": 2.87, "asymmetry": 0.06, "isotope": "2H", "quadrupole_coupling_size_MHz": 0.198, "highest_NQR_line_MHz": 0.152}, "H13": {"Vzz_1e21_V_per_m2": 2.88, "asymmetry": 0.06, "isotope": "2H", "quadrupole_coupling_size_MHz": 0.199, "highest_NQR_line_MHz": 0.152}, "H14": {"Vzz_1e21_V_per_m2": 2.88, "asymmetry": 0.06, "isotope": "2H", "quadrupole_coupling_size_MHz": 0.199, "highest_NQR_line_MHz": 0.152}, "H15": {"Vzz_1e21_V_per_m2": 2.78, "asymmetry": 0.09, "isotope": "2H", "quadrupole_coupling_size_MHz": 0.192, "highest_NQR_line_MHz": 0.149}, "O1": {"Vzz_1e21_V_per_m2": -11.7, "asymmetry": 0.62, "Vzz_axis": "at 85° to its shortest bond (to C)", "isotope": "17O", "quadrupole_coupling_size_MHz": 7.25, "highest_NQR_line_MHz": 2.04}, "O2": {"Vzz_1e21_V_per_m2": 12.8, "asymmetry": 0.28, "Vzz_axis": "at 55° to the line to its nearest atom, an H", "isotope": "17O", "quadrupole_coupling_size_MHz": 7.9, "highest_NQR_line_MHz": 2.33}, "S1": {"Vzz_1e21_V_per_m2": 18.5, "asymmetry": 0.99, "isotope": "33S", "quadrupole_coupling_size_MHz": 31.0, "highest_NQR_line_MHz": 17.8}, "S2": {"Vzz_1e21_V_per_m2": -22.9, "asymmetry": 0.8, "isotope": "33S", "quadrupole_coupling_size_MHz": 38.4, "highest_NQR_line_MHz": 21.1}, "F1": {"Vzz_1e21_V_per_m2": 27.2, "asymmetry": 0.06}, "F2": {"Vzz_1e21_V_per_m2": 27.2, "asymmetry": 0.06}, "F3": {"Vzz_1e21_V_per_m2": 27.3, "asymmetry": 0.04}}}, "structure": {"cell": {"a": 7.251, "b": 9.967, "c": 12.319, "alpha": 103.74, "beta": 107.89, "gamma": 94.78}, "sites": [["C", "2i", 0.1015, 0.3263, 0.36], ["C", "2i", 0.089, 0.4792, 0.665], ["C", "2i", 0.086, 0.6229, 0.6912], ["C", "2i", 0.1932, 0.9566, 0.1247], ["C", "2i", 0.2364, 0.9836, 0.5294], ["C", "2i", 0.2547, 0.4278, 0.7184], ["C", "2i", 0.242, 0.9434, 0.4151], ["C", "2i", 0.2264, 0.4062, 0.0089], ["C", "2i", 0.2556, 0.7172, 0.7691], ["C", "2i", 0.2583, 0.9416, 0.9155], ["C", "2i", 0.2681, 0.872, 0.8009], ["C", "2i", 0.2919, 0.9538, 0.728], ["C", "2i", 0.3048, 0.9044, 0.6088], ["C", "2i", 0.3224, 0.8258, 0.3794], ["C", "2i", 0.4215, 0.5205, 0.8008], ["C", "2i", 0.3857, 0.786, 0.5722], ["C", "2i", 0.4212, 0.6645, 0.8236], ["C", "2i", 0.396, 0.7485, 0.4585], ["H", "2i", 0.0411, 0.5936, 0.3959], ["H", "2i", 0.1349, 1.044, 0.0955], ["H", "2i", 0.1157, 0.4506, -0.0477], ["H", "2i", 0.09, 0.9033, 0.1552], ["H", "2i", 0.1768, 0.0763, 0.5578], ["H", "2i", 0.1871, 1.0062, 0.3554], ["H", "2i", 0.1548, 0.3317, 0.0415], ["H", "2i", 0.2532, 0.3156, 0.6988], ["H", "2i", 0.3131, 0.3554, 0.958], ["H", "2i", 0.2948, 0.1138, 0.8457], ["H", "2i", 0.3342, -0.0054, 0.1958], ["H", "2i", 0.331, 0.7948, 0.2908], ["H", "2i", 0.445, 0.7253, 0.6328], ["H", "2i", 0.4622, 0.6585, 0.4315], ["H", "2i", 0.4506, 0.2609, 0.1154], ["O", "2i", 0.2717, 0.0711, 0.9531], ["O", "2i", 0.3027, 0.092, 0.7629], ["S", "2i", 0.2177, 0.8304, 0.001], ["S", "2i", 0.3809, 0.5529, 0.1279], ["F", "2i", 0.089, 0.245, 0.432], ["F", "2i", 0.1595, 0.2476, 0.2743], ["F", "2i", 0.2517, 0.4321, 0.4246]], "relaxed_in": "r²SCAN+rVV10", "starting_structure": "a measured one from the Crystallography Open Database"}, "ground_state": {"method": "r²SCAN+rVV10", "program": "dft", "energy_above_hull_meV_per_atom": 206, "magnetic_order": "none"}, "notes_on_the_results": {"notes": ["By Löwdin's projections, O1's p orbital along the axis of Vzz holds 1.76 electrons, and the two across it 1.50 each on average; O2's p orbital along the axis of Vzz holds 1.36 electrons, and the two across it 1.73 each on average. These counts move charge from anions to cations, so they compare only between sites with like neighbours, and to about 0.03 electron. In our tests such counts followed large changes of a gradient, but not always those of about 10%.", "Where the asymmetry is near 1, Vzz's sign and axis say little.", "The remaining notes are on the crystal's structure and ground state.", "Its volume ends 8% smaller than in the measured structure from which it began. The calculation leaves out thermal and zero-point expansion."]}, "run_times": {"this_property": ["r²SCAN+rVV10 single point with electric field gradients (80 atoms, 60 k-points): 27 s on 16 vCPUs (AMD EPYC).", "r²SCAN+rVV10 single point (80 atoms, 60 k-points): 34 s on 16 vCPUs (AMD EPYC).", "Together these used 16 vCPU-minutes."]}}